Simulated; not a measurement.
{"formula": "Bi3(TeO6)(BO3)", "space_group": "P6_3", "property": "Raman spectrum", "method": {"name": "harmonic modes at Γ, from force constants, Born charges and Raman tensors by perturbation theory in r²SCAN, with Placzek's formula for a powder's areas at 532 nm and 300 K, off resonance", "program": "The DFT code, with our own scripts for the modes, their symmetries and their areas", "known_error": "In our tests on 40 insulators, half of 110 measured Raman lines were met within 1.4%, and nine in ten within 7%; the line of largest area was the one that is measured strongest in 8 of 10 crystals (whose spectra we took from memory), and no efficiency was set against a measured one."}, "notes": ["Strongest means of largest area. Widths aren't calculated, and a narrow line may stand taller.", "Only a few kinds of bond are examined in naming a mode's motion, so it may also stretch others.", "The vibrations are calculated without spin–orbit coupling, which can shift them with such heavy atoms.", "The remaining notes are on the crystal's structure and ground state.", "With spin–orbit coupling a gap in r²SCAN is usually too narrow, so it needn't be nearer the real one than the gap without."], "structure": {"cell": {"a": 8.798, "c": 5.87}, "sites": [["Bi", "6c", 0.0491, 0.3466, 0], ["B", "2a", 0, 0, 0.1851], ["Te", "2b", "1/3", "2/3", 0.5275], ["O", "6c", 0.079, 0.1799, 0.6798], ["O", "6c", 0.1249, 0.5842, 0.7161], ["O", "6c", 0.2141, 0.7538, 0.3395]], "relaxed_in": "r²SCAN", "starting_structure": "a measured one from the Crystallography Open Database"}, "values": {"lines_allowed_by_symmetry": 40, "strongest_line_cm-1": 81, "strongest_line_percent_of_area": 21, "strongest_line_efficiency_1e-9_per_cm_per_sr": 410, "total_efficiency_1e-9_per_cm_per_sr": 2000, "lines": [{"frequency_cm-1": 69, "symmetry": "E1", "area_percent_of_strongest": 31, "kinetic_energy_and_motion": "Bi 89%"}, {"frequency_cm-1": 71, "symmetry": "E2", "area_percent_of_strongest": "<1", "kinetic_energy_and_motion": "Bi 85%"}, {"frequency_cm-1": 81, "symmetry": "A", "area_percent_of_strongest": 100, "kinetic_energy_and_motion": "Bi 83%"}, {"frequency_cm-1": 85, "symmetry": "E2", "area_percent_of_strongest": 10, "kinetic_energy_and_motion": "Bi 88%"}, {"frequency_cm-1": 87, "symmetry": "E1", "area_percent_of_strongest": 14, "kinetic_energy_and_motion": "Bi 90%"}, {"frequency_cm-1": 89, "symmetry": "E2", "area_percent_of_strongest": 8, "kinetic_energy_and_motion": "Bi 86%"}, {"frequency_cm-1": 92, "symmetry": "A", "area_percent_of_strongest": 10, "kinetic_energy_and_motion": "Te 37%, Bi 31%, O 29%; shifts TeO₆ groups"}, {"frequency_cm-1": 124, "symmetry": "A", "area_percent_of_strongest": 48, "kinetic_energy_and_motion": "Bi 68%, O 28%"}, {"frequency_cm-1": 155, "symmetry": "E1", "area_percent_of_strongest": 19, "kinetic_energy_and_motion": "O 75%, Bi 16%"}, {"frequency_cm-1": 158, "symmetry": "E2", "area_percent_of_strongest": "<1", "kinetic_energy_and_motion": "O 89%"}, {"frequency_cm-1": 164, "symmetry": "A", "area_percent_of_strongest": 4, "kinetic_energy_and_motion": "O 47%, Bi 39%"}, {"frequency_cm-1": 178, "symmetry": "E1", "area_percent_of_strongest": 3, "kinetic_energy_and_motion": "O 58%, Bi 23%, Te 17%"}, {"frequency_cm-1": 185, "symmetry": "E2", "area_percent_of_strongest": 2, "kinetic_energy_and_motion": "O 61%, Bi 17%, Te 16%"}, {"frequency_cm-1": 199, "symmetry": "A", "area_percent_of_strongest": "<1", "kinetic_energy_and_motion": "O 99%; turns TeO₆ groups"}, {"frequency_cm-1": 205, "symmetry": "E1", "area_percent_of_strongest": 1, "kinetic_energy_and_motion": "O 89%"}, {"frequency_cm-1": 214, "symmetry": "E2", "area_percent_of_strongest": 2, "kinetic_energy_and_motion": "O 62%, Te 21%"}, {"frequency_cm-1": 248, "symmetry": "A", "area_percent_of_strongest": 16, "kinetic_energy_and_motion": "O 96%; bends TeO₆ groups"}, {"frequency_cm-1": 249, "symmetry": "E1", "area_percent_of_strongest": 10, "kinetic_energy_and_motion": "O 78%; stretches Bi–O"}, {"frequency_cm-1": 275, "symmetry": "E2", "area_percent_of_strongest": 2, "kinetic_energy_and_motion": "O 95%; turns BO₃ groups"}, {"frequency_cm-1": 279, "symmetry": "A", "area_percent_of_strongest": 20, "kinetic_energy_and_motion": "O 79%; stretches Bi–O"}, {"frequency_cm-1": 307, "symmetry": "E1", "area_percent_of_strongest": 14, "kinetic_energy_and_motion": "O 85%; bends TeO₆ groups"}, {"frequency_cm-1": 319, "symmetry": "E2", "area_percent_of_strongest": 1, "kinetic_energy_and_motion": "O 83%; bends TeO₆ groups"}, {"frequency_cm-1": 399, "symmetry": "E1", "area_percent_of_strongest": 8, "kinetic_energy_and_motion": "O 83%; bends TeO₆ groups"}, {"frequency_cm-1": 407, "symmetry": "E2", "area_percent_of_strongest": 3, "kinetic_energy_and_motion": "O 92%; bends TeO₆ groups"}, {"frequency_cm-1": 428, "symmetry": "A", "area_percent_of_strongest": 4, "kinetic_energy_and_motion": "O 80%, Te 18%; bends TeO₆ groups"}, {"frequency_cm-1": 485, "symmetry": "A", "area_percent_of_strongest": 45, "kinetic_energy_and_motion": "O 99%; bends TeO₆ groups"}, {"frequency_cm-1": 492, "symmetry": "E1", "area_percent_of_strongest": "<1", "kinetic_energy_and_motion": "O 92%; bends TeO₆ groups"}, {"frequency_cm-1": 497, "symmetry": "E2", "area_percent_of_strongest": 1, "kinetic_energy_and_motion": "O 94%; bends TeO₆ groups"}, {"frequency_cm-1": 537, "symmetry": "E2", "area_percent_of_strongest": 1, "kinetic_energy_and_motion": "O 96%; stretches Te–O antisymmetrically"}, {"frequency_cm-1": 559, "symmetry": "E1", "area_percent_of_strongest": 5, "kinetic_energy_and_motion": "O 99%; stretches Te–O antisymmetrically"}, {"frequency_cm-1": 588, "symmetry": "A", "area_percent_of_strongest": 6, "kinetic_energy_and_motion": "O 91%; stretches Te–O antisymmetrically"}, {"frequency_cm-1": 596, "symmetry": "E2", "area_percent_of_strongest": 5, "kinetic_energy_and_motion": "O 95%; bends BO₃ groups"}, {"frequency_cm-1": 602, "symmetry": "E1", "area_percent_of_strongest": 5, "kinetic_energy_and_motion": "O 93%; bends BO₃ groups"}, {"frequency_cm-1": 644, "symmetry": "E2", "area_percent_of_strongest": 1, "kinetic_energy_and_motion": "O 90%; stretches Te–O antisymmetrically"}, {"frequency_cm-1": 646, "symmetry": "E1", "area_percent_of_strongest": 14, "kinetic_energy_and_motion": "O 93%; stretches Te–O antisymmetrically"}, {"frequency_cm-1": 690, "symmetry": "A", "area_percent_of_strongest": 33, "kinetic_energy_and_motion": "O 76%, B 23%; stretches Te–O symmetrically"}, {"frequency_cm-1": 693, "symmetry": "A", "area_percent_of_strongest": 26, "kinetic_energy_and_motion": "B 55%, O 44%; bends BO₃ groups"}, {"frequency_cm-1": 933, "symmetry": "A", "area_percent_of_strongest": 1, "kinetic_energy_and_motion": "O 100%; stretches B–O symmetrically"}, {"frequency_cm-1": 1248, "symmetry": "E2", "area_percent_of_strongest": 2, "kinetic_energy_and_motion": "B 74%, O 26%; stretches B–O antisymmetrically"}, {"frequency_cm-1": 1280, "symmetry": "E1", "area_percent_of_strongest": 10, "kinetic_energy_and_motion": "B 75%, O 25%; stretches B–O antisymmetrically"}], "optical_modes_by_where_symmetry_allows_them": {"Raman": "14E2", "Raman and infrared": "13A + 13E1", "neither Raman nor infrared": "14B"}, "mean_electronic_permittivity": 4.75}, "ground_state": {"method": "r²SCAN", "program": "dft", "energy_above_hull_meV_per_atom": 0, "magnetic_order": "none"}, "notes_on_the_results": {"notes": ["In the vibration at 81 cm⁻¹, with the largest move of an atom taken as 0.1 Å, the first-order changes of length include −0.03 to +0.04 Å for Bi–O (2.23 to 2.50 Å long, and changing most at 2.50).", "For the three strongest lines, the sites with at least 15% of the kinetic energy are: Bi (83%) in the A line at 81 cm⁻¹; Bi (68%) and O1 (26%) in the A line at 124 cm⁻¹; O2 (55%) and O3 (43%) in the A line at 485 cm⁻¹. An element's sites are numbered in the structure's order.", "Polar modes are given at their transverse frequencies, with only the Raman area that is scattered within about 15 cm⁻¹ of those. Their longitudinal and oblique waves scatter at other frequencies, up to 1315 cm⁻¹, and are left out of the lines, the total and the shares.", "A separate calculation of its harmonic spectrum, by frozen waves, found no imaginary mode at its own wavevectors.", "The remaining notes are on the crystal's structure and ground state.", "Without spin–orbit coupling, a wide gap in r²SCAN of an oxide of Bi is typically within about 10% of the measured edge of absorption."]}, "run_times": {"this_property": ["r²SCAN DFPT Γ-point phonons, permittivity and Born charges with their ground state (28 atoms, 36 k-points, further k-points of its own for the field's response): 1.8 min on 16 vCPUs (AMD EPYC).", "r²SCAN DFPT Raman tensors and χ⁽²⁾ with their ground state (28 atoms, 12 k-points, 36-point k-mesh for the density and further k-points of its own for the field's response): 1.9 min on 16 vCPUs (AMD EPYC).", "Together these used 60 vCPU-minutes."]}}